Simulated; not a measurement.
{"formula": "CeUCl6", "space_group": "P-6", "property": "refractive index and optical absorption", "method": {"name": "r²SCAN+U by independent particles, moved to HSE06's gap, without excitons, local fields, phonons or spin–orbit coupling", "program": "dft", "known_error": "We have no test on magnets, and in our tests on 54 other crystals with direct gaps over 1.2 eV, it missed the refractive index measured below the gap by 3% on average."}, "notes": ["Spin–orbit coupling, which is left out, splits a partly filled f shell, and may change the gap and this spectrum markedly.", "The onsets share the error of HSE06's gap. We have no test on such magnets, and in our tests on four magnetic dioxides of actinides HSE06 missed the measured gap by 0.3 eV on average.", "The remaining notes are on the crystal's structure and ground state.", "The ground state's moments on uranium are the spins alone, without the orbital moments that spin–orbit coupling brings. The real moments on uranium, and their order, may be quite different, or they may vanish.", "In our tests on UO₂, CeO₂ and CeF₃, the gap in r²SCAN+U was about 1 to 3 eV too narrow (against the measured gaps in Chen and Kaltsoyannis, J. Phys. Chem. C 126, 11426, 2022; Lukens et al., Chemical Science, 2023; and Itoh et al., Journal of Luminescence, 2009).", "With spin–orbit coupling a gap in r²SCAN+U is usually too narrow, so it needn't be nearer the real one than the gap without.", "r²SCAN+U can choose the wrong magnetic order, or give one to a crystal that really has none."], "caution": "Some of these results are doubtful; see the notes after them.", "structure": {"cell": {"a": 7.52, "c": 4.321}, "sites": [["Ce", "1a", 0, 0, 0], ["U", "1d", "1/3", "2/3", 0.5], ["Cl", "3j", 0.056, 0.4197, 0], ["Cl", "3k", 0.2763, 0.2472, 0.5]], "relaxed_in": "r²SCAN+U (U = 1 eV on Ce and 1 eV on uranium)", "starting_structure": "a calculated one from the Open Quantum Materials Database"}, "values": {"refractive_index_at_long_wavelengths": 1.87, "electronic_permittivity": 3.49, "refractive_index_at_589_nm": 1.91, "refractive_index_at_589_nm_by_polarisation": {"across c": 1.89, "along c": 1.94}, "birefringence_at_long_wavelengths": 0.051, "birefringence_at_589_nm": 0.061, "abbe_number": null, "onset_of_direct_absorption_at_1_per_μm_eV": 2.64, "onset_above_band_gap_eV": 0.1, "onset_of_direct_absorption_at_10_per_μm_eV": 5.87, "direct_absorption_at_589_nm_per_μm": 0, "efficiency_of_an_ideal_solar_cell_0.5_μm_thick_by_direct_absorption_percent": 3.9}, "ground_state": {"method": "r²SCAN+U", "program": "dft", "energy_above_hull_meV_per_atom": 0, "magnetic_order": "antiferromagnetic"}, "notes_on_the_results": {"notes": ["Every transition is moved up by 1.77 eV, which makes the least direct gap 2.59 eV, as in HSE06. The band gap in HSE06 is 2.54 eV, and without phonons nothing is absorbed between the two.", "The transition across r²SCAN+U's least direct gap is forbidden or nearly so: its Kane energy 2|p|²/m is under 0.01 eV. No transition at that point up to 3.0 eV higher has a mean Kane energy of 1 eV.", "Some polarisation reaches 1 per μm at 2.62 eV, but from 2.80 to 3.41 eV none does, and only at 3.51 eV do they all. By axis, it is first reached at 2.64 eV across c and 2.63 eV along c. In between, the strongest absorption falls back to 0.00 per μm, at 3.10 eV.", "Up to 10 eV, the mean ε₂, smoothed by 0.1 eV, has peaks of 0.16 at 3.6 eV, 0.35 at 4.5 eV and 1.1 at 6.3 eV.", "The mean index rises by 0.0531 from 656 to 486 nm, for an Abbe number of 17.1, which doesn't count, since the crystal absorbs at or near those wavelengths.", "Sunlight (AM1.5G) offers 5.7 mA/cm² above the band gap of 2.54 eV, of which a film 500 nm thick on a mirror, with no reflection at its front, absorbs 1.9 by direct transitions. With only the radiative loss of a perfect absorber with that gap, a film's efficiency would be 3.9%. That is as uncertain as the absorption near the edge.", "The shift exceeds the gap that it corrects, so the strength of the absorption near the edge is uncertain. Where that absorption is strong, the index is uncertain too, even at long wavelengths. In a magnet one shift for all transitions is crude, and those within an ion's own shell, which colour many such crystals, are missing. Its magnetic order, with its orbitals, has less symmetry than the given structure, and so adds to any difference between polarisations. Domains, or warmth, would average that part out. With uranium, spin–orbit coupling could lower the edge by anything from almost nothing to about 1.2 eV, and no value from this spectrum is corrected for that. If p, d or f levels of uranium form a band edge, spin–orbit coupling mixes them, which can brighten a weak or forbidden transition, though not one that parity forbids, and can shrink the spread between polarisations. r²SCAN+U misplaces the f levels of Ce and uranium, so the transitions from or to them are unreliable.", "The order of its spins splits polarisations that the given structure makes alike, so the spread of the onsets is unsure, and the birefringence may owe something to that order.", "A weaker band lies below the main absorption, and the onset at 1 per μm may be either's.", "The remaining notes are on the crystal's structure and ground state.", "An order of the f orbitals strains the crystal by up to 0.4% and shifts atoms by up to 0.02 Å, which is averaged out in the structure that is given."]}, "run_times": {"this_property": ["HSE06 single point with band energies, with its SCF unconverged, 2 runs (16 atoms, 20 k-points, bands at 6 k-points, spin-polarised): 2.2 to 4.4 min each on 16 vCPUs (Intel Xeon).", "PBEsol+U single point, with its SCF unconverged (16 atoms, 6 k-points, spin-polarised): 1.9 min on 4 vCPUs (Intel Xeon).", "PBEsol+U single point, 2 runs (16 atoms, 6 k-points, spin-polarised): 33 s to 4.4 min each on 4 vCPUs (Intel Xeon).", "PBEsol+U search for the lowest filling of the orbitals (16 atoms, 6 k-points, spin-polarised, light settings): 5.7 min on 4 vCPUs (Intel Xeon).", "HSE06 single point with band energies (16 atoms, 20 k-points, bands at 6 k-points, spin-polarised): 24 min on 16 vCPUs (Intel Xeon).", "r²SCAN+U single point with independent-particle optics, 2 runs (16 atoms, 100 k-points, spin-polarised): 6.9 min (1 k-point for the optics, 73 empty bands) and 57 min (125 empty bands, k·p interpolation between the k-points) on 16 vCPUs (Intel Xeon).", "Together these used 26 vCPU-hours."]}}